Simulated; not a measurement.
{"property": "formation energy and charge levels of a defect in a 2D semiconductor or insulator", "host": "monolayer SnS₂ (1T)", "formula": "SnS2", "defect": "an adatom of Fe", "symbol": "Fe_ad", "series": ["Adatoms on monolayer SnS₂, with what is put in changing", "Monolayers with Fe as an adatom, with the host changing"], "method": "Plane-wave PAW DFT in our DFT code, on a free-standing monolayer that repeats only in its plane, with no symmetry and no vibrations. r²SCAN+rVV10 made 102 rough relaxations in a cell of 36 sites at one k-point, from different sites, remade bonds, random moves and net spins, and from the lowest neutral shapes among 120 relaxations in a learned potential. The search had no starts from the learned potential PET-MAD. In 3,051 other cases its starts gave a neutral form over 0.1 eV (4% of a typical gap) below the other first starts' in 1.0%, and such a form of another defect in 2.4%. That test covered only neutral states. r²SCAN+rVV10 relaxed the lowest few at each charge in the main cell of 108 sites at Γ, and HSE06, which has no dispersion here, relaxed the lowest few of those, and each charge's shape at the next. r²SCAN+rVV10 also tried HSE06's lowest. rev-vdW-DF2 relaxed only r²SCAN+rVV10's lowest, or failing that HSE06's. Each of these three functionals has its own lattice, which is held. Forces were brought under 0.025 eV/Å. The charges from −2 to +2 were tried. The screened hybrid is a single point on HSE06's structure. It is r²SCAN with a share of exact exchange that follows the sheet's calculated screening, from 13% at short range to 100% at long range. Spin–orbit coupling is only in the values that name it, which are single points with any moment along the normal. Each listed charge's lowest state in the main cell was tested by our DFT code's search for lower electronic states. A charged cell is corrected to a lone defect by our own form of the dielectric-slab correction (after Komsa and others, Phys. Rev. X 4, 031044), with r²SCAN+rVV10's static polarisabilities and the far atoms' potentials.", "lab_check_and_known_error": "This kind missed its lab check for levels, sites and ionisation energies, and passed it for the type of doping. The levels were measured by tunnelling in Mo and W dichalcogenides on substrates, while these sheets are free, and are themselves uncertain by 0.1 to 0.35 eV. With spin–orbit shifts added, HSE06's one-electron levels missed 21 measured depths by 0.30 eV on average (14% of the gap, against a mark of 10%), mostly by being shallower, and ordered 87% of clearly different pairs rightly. Its charge transition levels missed 12 by 0.29 eV (15%), the screened hybrid's by 0.27 (14%), and both ordered only 55% rightly. HSE06 had the measured type of doping in 24 of 26 cases, and the site, shape or spin in 10 of 14, some of them measured on thicker crystals, and two hosts' ionisation energies missed by 3% on average. Before doubtful measurements were set aside those were 25 of 29, 10 of 15 and, for three hosts, 6%. No formation energy was checked against a measurement. In r²SCAN+rVV10, and mostly in Mo and W dichalcogenides, a cell about twice as large moved formation energies and levels by 0.02 eV on average (under 1% of the mean energy or gap), though a shallow carrier's can move by 0.2. In that functional VASP repeated 49 formation energies to 0.02 eV on average (0.7% of their mean size), and 99 levels to under 0.01 eV (0.3% of the gap). In 59 cases from across this kind, a search with three times the starts found an HSE06 state that was over 0.1 eV lower (4% of a typical gap) at 10 of 195 charges, by up to 0.85 eV, though at none in a Mo or W dichalcogenide.", "definitions": "A defect counts as named while its guests stay near their sites and no other atom leaves its own by most of a bond. Other defects of the same atoms, such as swaps, weren't searched in full. Charge transition levels are thermodynamic, between the lowest shapes and spins found at each charge, and include the weakly screened energy of charging a sheet in vacuum. Of the band gaps, only the screened hybrid's and G₀W₀'s have that energy too, so a level just beyond another method's edge (a negative depth) can be inside a free sheet's gap. The screened hybrid's depths can be a few tenths of an eV too large, as its gap is mostly wider than G₀W₀'s and lacks spin–orbit coupling. A substrate or a dielectric would narrow the gap, and make donors and acceptors shallower. A carrier spreads over the cell if its mean weight on the outer half of the atoms is over 60% of that on all. A charge that is only such a carrier isn't counted, and a method that doesn't hold a charge has no value for its levels. A defect that is positive at mid-gap acts as a donor, and one that is negative as an acceptor, while a neutral one may still be a deep trap. There two charges are given where a level lies within 0.1 eV, and a neutral defect's spread carrier counts as given up. The screening length is 2π times the in-plane polarisability. One-electron levels are Kohn–Sham eigenvalues above that method's valence band, aligned by the far atoms with no charge correction. They're among the ten bands on either side of the last filled one, less those that spread over the cell. Without spin or spin–orbit coupling each holds two electrons. HSE06's solid reservoirs have r²SCAN+rVV10's cells, which are scaled to its own minimum unless they hold layers, chains or molecules. In a limit that is rich in one of the host's elements, the monolayer sets the other's, and no further compound is considered. A method in which the monolayer is unstable against its elements has no such limits. Heights count from the bent sheet, and nearest atoms are in Å from the defect's middle, with z along the normal. Moments are Hirshfeld's. A small v is a vacancy.", "notes": ["The functionals differ over magnetic metals, and HSE06 suits them least, so formation energies from metallic Fe are less sure, though the levels don't rest on that. In HSE06, r²SCAN+rVV10 and rev-vdW-DF2 that metal has 2.9, 2.6 and 2.1 μB, and a cohesion of 3.3, 4.9 and 5.0 eV an atom.", "At the charge -1, HSE06 didn't hold a further electron at the defect.", "At the charge -2, HSE06 didn't hold a further electron at the defect."], "host_values": {"lattice_constants_Å": {"HSE06": [3.66], "r²SCAN+rVV10": [3.655], "rev-vdW-DF2": [3.683]}, "bonds_in_HSE06_Å": {"Sn–S": [2.56]}, "band_gap_eV": {"HSE06": 2.52, "screened hybrid": 3.58, "r²SCAN+rVV10": 1.95, "rev-vdW-DF2": 1.48, "r²SCAN+rVV10 with spin–orbit coupling": 1.96, "G₀W₀ from r²SCAN, on HSE06's structure": 3.38}, "valence_band_from_the_vacuum_eV": {"HSE06": -7.44, "screened hybrid": -8.03, "r²SCAN+rVV10": -7.11, "rev-vdW-DF2": -6.95, "r²SCAN+rVV10 with spin–orbit coupling": -7.11}, "static_screening_length_in_r²SCAN+rVV10_Å": 46.2, "carriers_trapped_by_the_perfect_sheet": {"about": "In the same cells and methods, the sheet with no defect was searched for a pair of holes or of electrons that traps itself, from joined atoms and broken bonds, and in HSE06 for a single carrier, from a few distortions. A positive depth means that they are lower trapped than in the band, and a negative one that the state is metastable. No barrier to trapping was calculated, and none of this was checked against a measurement.", "states": [{"carriers": "two holes", "structure_in_HSE06": "Of the host's atoms, these have drawn together: S–S from 3.66 to 2.11 Å. Of the host's atoms, these have drawn apart: S–Sn from 2.56 to 3.73 Å and S–Sn from 2.56 to 3.74 Å. The sheet bends by 0.2 Å across the cell.", "transition": "(+2/0)", "above_the_valence_band_eV": {"HSE06": 0.08, "screened hybrid": 0.51, "r²SCAN+rVV10": -0.37}}]}, "formation_energy_eV_per_formula_unit": {"HSE06": -1.36, "r²SCAN+rVV10": -1.38, "rev-vdW-DF2": -1.11}}, "formation_energy_when_neutral_eV": {"caution": "Some of these results are doubtful; see the notes after them.", "from bcc Fe": {"HSE06": 0.47, "r²SCAN+rVV10": 1.15, "rev-vdW-DF2": 1.0}, "notes_on_the_results": {"caution": ["At the charge 0 the adatom has sunk in and pushed the atom under it towards the other face, nearly as a split interstitial, so this isn't a plain adatom's value."]}}, "energy_released_as_the_free_neutral_atom_joins_the_sheet_eV": {"HSE06": 2.86, "r²SCAN+rVV10": 3.74, "rev-vdW-DF2": 4.03}, "charge_with_the_Fermi_level_at_mid_gap": {"HSE06": "+1", "screened hybrid": "+1", "r²SCAN+rVV10": "+1", "rev-vdW-DF2": "+1"}, "charges_stable_within_the_gap": {"HSE06": [2, 1, 0], "screened hybrid": [2, 1, 0]}, "charge_transition_levels": [{"transition": "(+2/+1)", "caution": "Some of these results are doubtful; see the notes after them.", "from_the_vacuum_eV": {"HSE06": -6.96, "screened hybrid": -6.95, "r²SCAN+rVV10": -6.87, "rev-vdW-DF2": -6.95, "r²SCAN+rVV10 with spin–orbit coupling": -6.87}, "above_the_valence_band_eV": {"HSE06": 0.49, "screened hybrid": 1.07, "r²SCAN+rVV10": 0.24, "rev-vdW-DF2": -0.01, "r²SCAN+rVV10 with spin–orbit coupling": 0.24}, "below_the_conduction_band_eV": {"HSE06": 2.04, "screened hybrid": 2.51, "r²SCAN+rVV10": 1.71, "rev-vdW-DF2": 1.49, "r²SCAN+rVV10 with spin–orbit coupling": 1.71}, "notes_on_the_results": {"caution": ["At the charges +2 and +1 the adatom has sunk in and pushed the atom under it towards the other face, nearly as a split interstitial, so this isn't a plain adatom's value."]}}, {"transition": "(+1/0)", "caution": "Some of these results are doubtful; see the notes after them.", "from_the_vacuum_eV": {"HSE06": -5.8, "screened hybrid": -5.8, "r²SCAN+rVV10": -5.76, "rev-vdW-DF2": -5.92, "r²SCAN+rVV10 with spin–orbit coupling": -5.75}, "above_the_valence_band_eV": {"HSE06": 1.64, "screened hybrid": 2.23, "r²SCAN+rVV10": 1.36, "rev-vdW-DF2": 1.02, "r²SCAN+rVV10 with spin–orbit coupling": 1.36}, "below_the_conduction_band_eV": {"HSE06": 0.88, "screened hybrid": 1.36, "r²SCAN+rVV10": 0.6, "rev-vdW-DF2": 0.46, "r²SCAN+rVV10 with spin–orbit coupling": 0.6}, "notes_on_the_results": {"caution": ["At the charges +1 and 0 the adatom has sunk in and pushed the atom under it towards the other face, nearly as a split interstitial, so this isn't a plain adatom's value."]}}], "agreement_of_the_methods": "HSE06, r²SCAN+rVV10 and rev-vdW-DF2 agree on the sign of the formation energy from the elements, and span 0.68 eV, or 59% of the largest. HSE06, screened hybrid, r²SCAN+rVV10 and rev-vdW-DF2 agree on its charge at mid-gap. From the vacuum, the 4 functionals' (+2/+1) levels span 0.09 eV, or 4% of HSE06's gap. From the vacuum, the 4 functionals' (+1/0) levels span 0.16 eV, or 6% of HSE06's gap.", "states": [{"charge": 2, "method": "HSE06", "net_spin_μB": 4, "structure": "One Fe lies 0.49 Å beyond the sheet's outer plane of atoms, in line with a site of Sn along the normal, with 3 S at 2.23 Å and 1 Sn at 2.63 Å. Of the host's atoms, these have drawn apart: S–Sn from 2.56 to 3.16 Å (×3).", "largest_moments_μB": ["Fe 3.50", "S 0.12", "S 0.12", "S 0.12", "Sn -0.05"], "Bader_charges_e": ["Fe +1.03"], "one_electron_levels_in_the_gap_eV": {"HSE06": ["1.98: up, empty, 57% on S, 33% on Sn, 9% on Fe", "2.15 (×2): down, empty, 46% on S, 32% on Fe, 22% on Sn", "2.28: down, empty, 54% on S, 31% on Sn, 15% on Fe"], "r²SCAN+rVV10 with spin–orbit coupling": ["1.31: empty", "1.35: empty", "1.47: empty", "1.60 (×2): empty", "1.81: empty"]}, "charge_correction_eV": 2.5, "nearest_atoms": ["Fe 0.00 0.00 1.86", "S 0.00 2.20 1.49", "S 1.90 -1.10 1.49", "S -1.90 -1.10 1.49", "Sn 0.00 -0.01 -0.78"]}, {"charge": 1, "method": "HSE06", "net_spin_μB": 3, "structure": "One Fe lies 0.39 Å beyond the sheet's outer plane of atoms, in line with a site of Sn along the normal, with 3 S at 2.27 and 2.30 (×2) Å and 1 Sn at 2.55 Å. Of the host's atoms, these have drawn apart: S–Sn from 2.56 to 3.21 Å, S–Sn from 2.56 to 3.25 Å and S–Sn from 2.56 to 3.27 Å.", "largest_moments_μB": ["Fe 3.21", "Sn -0.18"], "Bader_charges_e": ["Fe +0.90"], "one_electron_levels_in_the_gap_eV": {"HSE06": ["2.20: up, empty, 57% on S, 33% on Sn, 9% on Fe", "0.21: down, filled, 55% on S, 27% on Fe, 18% on Sn", "0.28: down, filled, 53% on Fe, 42% on S, 5% on Sn"], "r²SCAN+rVV10 with spin–orbit coupling": ["0.17: filled", "0.22: filled", "1.08: filled", "1.73: empty", "1.80: empty"]}, "charge_correction_eV": 0.65, "nearest_atoms": ["Fe 0.00 0.00 1.77", "S 1.95 -1.12 1.52", "S -1.99 -1.12 1.55", "S -0.02 2.29 1.56", "Sn 0.00 0.00 -0.77"], "next_states_found": [{"higher_by_eV": {"HSE06": 0.24}, "net_spin_μB": 5, "structure": "One Fe lies 0.42 Å beyond the sheet's outer plane of atoms, in line with a site of Sn along the normal, with 3 S at 2.28 Å and 1 Sn at 2.65 Å. Of the host's atoms, these have drawn apart: S–Sn from 2.56 to 3.31 Å (×2) and S–Sn from 2.56 to 3.32 Å."}]}, {"charge": 0, "method": "HSE06", "net_spin_μB": 4, "structure": "One Fe lies 0.40 Å beyond the sheet's outer plane of atoms, in line with a site of Sn along the normal, with 3 S at 2.32 and 2.35 (×2) Å and 1 Sn at 2.57 Å. Of the host's atoms, these have drawn apart: S–Sn from 2.56 to 3.30 Å and S–Sn from 2.56 to 3.33 Å (×2).", "largest_moments_μB": ["Fe 3.45", "S 0.07"], "Bader_charges_e": ["Fe +0.95"], "one_electron_levels_in_the_gap_eV": {"HSE06": ["1.63: up, filled, 58% on S, 31% on Sn, 11% on Fe", "0.48: down, filled, 63% on Fe, 32% on S", "0.64: down, filled, 53% on S, 24% on Fe, 23% on Sn"], "r²SCAN+rVV10 with spin–orbit coupling": ["0.18: filled", "0.23: filled", "0.29: filled", "1.36: filled", "1.56: filled"]}, "nearest_atoms": ["Fe 0.00 0.00 1.78", "S -2.00 -1.15 1.56", "S 0.03 2.34 1.58", "S 2.04 -1.15 1.58", "Sn 0.01 0.01 -0.79"], "next_states_found": [{"higher_by_eV": {"HSE06": 0.39}, "net_spin_μB": 2, "structure": "One Fe lies 0.38 Å beyond the sheet's outer plane of atoms, in line with a site of Sn along the normal, with 3 S at 2.29 Å and 1 Sn at 2.44 Å. Of the host's atoms, these have drawn apart: S–Sn from 2.56 to 3.17 Å (×3)."}, {"higher_by_eV": {"HSE06": 0.7}, "net_spin_μB": 6, "structure": "One Fe lies 0.42 Å beyond the sheet's outer plane of atoms, in line with a site of Sn along the normal, with 3 S at 2.27 Å and 1 Sn at 2.65 Å. Of the host's atoms, these have drawn apart: S–Sn from 2.56 to 3.29 Å and S–Sn from 2.56 to 3.33 Å (×2)."}]}], "lowest_neutral_shapes_of_the_search": [{"method": "r²SCAN+rVV10, roughly, in the small cell", "above_the_lowest_eV": 0.0, "net_spin_μB": 2, "structure": "One Fe lies 0.34 Å beyond the sheet's outer plane of atoms, in line with a site of Sn along the normal, with 3 S at 2.20 (×2) and 2.22 Å and 1 Sn at 2.42 Å. Of the host's atoms, these have drawn apart: S–Sn from 2.57 to 3.12 Å and S–Sn from 2.57 to 3.13 Å (×2)."}, {"method": "r²SCAN+rVV10, roughly, in the small cell", "above_the_lowest_eV": 0.8, "net_spin_μB": 6, "structure": "One Fe lies 0.35 Å beyond the sheet's outer plane of atoms, in line with a site of Sn along the normal, with 3 S at 2.24 (×2) and 2.25 Å and 1 Sn at 2.61 Å. Of the host's atoms, these have drawn apart: S–Sn from 2.57 to 3.30 Å, S–Sn from 2.57 to 3.39 Å and S–Sn from 2.57 to 3.41 Å."}, {"method": "r²SCAN+rVV10, roughly, in the small cell", "above_the_lowest_eV": 1.06, "net_spin_μB": 4, "structure": "One Fe lies 0.44 Å beyond the sheet's outer plane of atoms, in a hollow, with 3 S at 2.20 (×2) and 2.43 Å and 3 Sn at 2.56, 3.19 and 3.21 Å. Of the host's atoms, these have drawn apart: S–Sn from 2.57 to 3.06 Å and S–Sn from 2.57 to 3.11 Å."}, {"method": "r²SCAN+rVV10, roughly, in the small cell", "above_the_lowest_eV": 1.35, "net_spin_μB": 4, "structure": "One Fe lies 1.22 Å beyond the sheet's outer plane of atoms, in line with a site of S on the sheet's far side along the normal, with 3 S at 2.30 Å."}], "run_times": ["r²SCAN+rVV10 single point in our DFT code (36 atoms): 12 s on 4 vCPUs (AMD EPYC).", "r²SCAN+rVV10 rough relaxations of the search, up to eight in turn, in our DFT code, 20 runs (37 atoms): 106 to 4,707 s each on 4 vCPUs (AMD EPYC 9755).", "relaxations with a learned potential, and not DFT (37 atoms): 3 s on one shared H100.", "r²SCAN+rVV10 single point in our DFT code, 5 runs (108 to 109 atoms): 35 to 202 s each on 16 vCPUs (AMD EPYC, AMD EPYC 9755).", "r²SCAN+rVV10 relaxation in our DFT code, 14 runs (109 atoms): 267 to 649 s each on 16 vCPUs (AMD EPYC 9755).", "HSE06 single point in our DFT code (108 atoms): 14 s on one H100.", "HSE06 relaxation in our DFT code, 17 runs (109 atoms): 18 to 41 s each on one H100.", "HSE06 search for a lower electronic state in our DFT code, 3 runs (109 atoms): 41 to 87 s each on one H100.", "r²SCAN+rVV10 search for a lower electronic state in our DFT code, 3 runs (109 atoms): 439 to 965 s each on 16 vCPUs (AMD EPYC 9755).", "screened hybrid single point in our DFT code (108 atoms): 28 s on one H200.", "screened hybrid single point with a search for a lower electronic state in our DFT code, 3 runs (109 atoms): 120 to 219 s each on one H100.", "rev-vdW-DF2 single point in our DFT code (108 atoms): 23 s on 16 vCPUs (AMD EPYC).", "rev-vdW-DF2 relaxation with a search for a lower electronic state in our DFT code, 3 runs (109 atoms): 297 to 731 s each on 16 vCPUs (AMD EPYC 9755).", "r²SCAN+rVV10 spin–orbit single point in our DFT code (108 atoms): 14 s on one H200.", "r²SCAN+rVV10 spin–orbit single point with a search for a lower electronic state in our DFT code, 3 runs (109 atoms): 53 to 85 s each on one H100."]}